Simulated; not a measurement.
{"material": "amorphous SiO₂/largely crystalline HfO₂ with an oxide layer of 75% B and 25% Ag", "family": "dipole layers between amorphous silica and largely crystalline hafnia", "design": {"dopant": "Ag", "codopant": "B", "share": 75}, "added_cations_1e14_per_cm2": {"Ag": 1.81, "B": 5.44}, "method": "Learned potentials made this structure. NEP89 quenched the two films, and PET-MAD relaxed them, and then, with every mass set to 25 u, melted the middle of the stack at 5000 K, held it at 3200 K for 4.5 ps, cooled it to 1400 K in 9 ps and then to 100 K, and relaxed it. r²SCAN at 500 eV (PAW, Γ point, dipole correction) then relaxed it for up to 12 steps, towards 0.12 eV/Å. Atoms tagged 0 stayed where the potentials put them, and those tagged 2 moved as one body. The undoped stacks' and crystalline oxides' values were calculated beforehand in the DFT code, with the same PAW files. A threshold shift is the vacuum step of a blank, which is the same stack with a layer of HfO₂, less this stack's.", "check_against_measurements": "This method missed its check: for six elements, differences between mean shifts were 0.32 V off, where 0.25 was allowed and predicting no change gives 0.44. That supports a large change's direction, and not its size. The other quantities are unchecked. No measured shift was compared for Ag. No measured shift was compared for B.", "limits": "There is no silicon channel, gate metal or fixed charge, and the layer was put at the interface by hand. The potentials have no explicit long-range electrostatics. PET-MAD's energies favour large dipoles more than r²SCAN's do, so it probably exaggerates differences between layers. The slab's free faces can set its gap. The melt's height is fixed by an assumed volume for each oxide, which the added thickness mostly repeats.", "note": "This is one small glass. Its step scatters from glass to glass by 0.6 to 1.2 V, depending on the layer, so only the mean of many is a prediction. A state's shares are as the DFT code divides it among the atoms, and another division would give other shares.", "zero_of_the_shifts": "The blank only adds HfO₂ to HfO₂, which should shift nothing, yet its vacuum step lies 0.26 ± 0.05 V from that of the stack with no layer, for an unknown cause. So the zero of these shifts is unsure by about that much, and those from the blank were mostly more negative than the measured ones.", "threshold_shift_of_all_cells_V": {"mean": -0.613, "standard_error": 0.095, "cells": 127, "mean_from_the_stack_with_no_layer": -0.352}, "r2SCAN": {"vacuum_step_hafnia_less_silica_eV": -2.365, "slab_gap_eV": 2.678, "highest_filled_state_shares": {"O": 0.35, "Si": 0.01, "Hf": 0.01, "B": 0.01, "Ag": 0.62}, "lowest_empty_state_shares": {"O": 0.4, "Si": 0.0, "Hf": 0.6, "B": 0.0, "Ag": 0.0}, "threshold_shift_V": 0.805, "largest_force_left_eV_per_angstrom": 0.088, "dopants": {"Ag": {"effective_coordination_number": 2.56, "oxygen_bond_angstrom": 2.238, "share_of_its_oxygens_on_Si": 0.25, "share_of_its_oxygens_on_Hf": 0.75}, "B": {"effective_coordination_number": 2.95, "oxygen_bond_angstrom": 1.373, "share_of_its_oxygens_on_Si": 0.18, "share_of_its_oxygens_on_Hf": 0.76}}, "Si_O_Si_bridges": 46, "oxygens_on_one_Si": 4, "O_O_bonds": 0}, "structure_from_the_learned_potentials": {"cell_angstrom": [10.5, 10.5, 29.0], "elements": "O O Si O O O O Si Si O O Si O O O Si O O Si Si Si O O Si O O O Si O O Si Si O O O O O Si Si O O O Si Si O O Si O O Si O O O O O O O O O Si O Si Si O O O O Si Si O O Si O Hf O Hf O Hf Hf O O Hf Hf O O O O Hf O O O O O O O Hf O Hf O Hf O Hf O O Hf O O Hf O O O Hf O Hf O O O O O Hf O O O Hf O O O O Hf Hf O Hf Hf Hf O O O Hf O O O O O Hf B O B B O O O Ag O O B O O O B O Ag B", "tags": "011101000101001110010010000011001100010010101110111010100001101011110111112211121121222211222112111112122111222222221111121112121221121222211222111111111111111111", "positions_angstrom": [[2.293, 9.936, 7.398], [7.68, 0.691, 10.334], [5.601, 7.576, 12.387], [2.915, 5.391, 11.1], [10.026, 10.475, 7.603], [9.373, 6.439, 12.361], [7.614, 9.796, 6.294], [3.198, 8.731, 6.804], [0.568, 2.601, 8.871], [4.231, 1.304, 12.889], [9.346, 1.275, 5.506], [4.378, 10.396, 12.088], [1.461, 1.271, 8.879], [9.196, 4.045, 5.638], [5.964, 2.951, 12.332], [6.697, 6.191, 9.941], [7.006, 7.329, 13.141], [6.15, 9.936, 8.45], [1.002, 10.329, 8.298], [7.21, 3.876, 11.992], [3.392, 6.002, 7.68], [3.493, 7.612, 7.957], [7.584, 4.789, 13.268], [0.441, 7.893, 6.004], [5.853, 1.203, 6.488], [0.282, 7.858, 7.645], [1.754, 5.787, 7.746], [6.083, 5.442, 6.946], [8.221, 6.655, 9.923], [5.044, 0.229, 10.655], [0.398, 6.431, 8.456], [9.341, 2.633, 6.427], [6.74, 4.747, 10.693], [3.789, 2.975, 10.754], [2.081, 8.043, 5.732], [0.166, 2.857, 7.329], [4.703, 9.292, 6.322], [3.022, 4.199, 9.991], [6.062, 10.117, 6.834], [10.09, 9.16, 5.422], [3.69, 3.976, 13.167], [6.029, 2.026, 8.949], [3.22, 5.495, 12.718], [9.2, 10.286, 6.198], [0.842, 9.524, 9.712], [1.525, 3.738, 9.534], [10.488, 9.674, 11.084], [9.614, 5.577, 7.86], [10.005, 0.685, 11.408], [4.376, 2.804, 12.282], [9.659, 2.492, 9.625], [6.267, 6.156, 8.388], [4.448, 6.574, 12.93], [4.55, 5.86, 6.479], [2.852, 9.895, 12.028], [10.116, 6.56, 5.492], [7.469, 5.895, 6.172], [5.995, 3.833, 6.949], [8.076, 2.392, 7.407], [6.227, 0.564, 9.63], [5.22, 9.135, 12.678], [9.087, 5.544, 6.283], [8.899, 1.673, 10.78], [3.85, 4.76, 8.65], [9.249, 8.667, 10.958], [2.013, 5.97, 13.639], [5.787, 7.241, 10.791], [9.428, 7.07, 10.878], [6.465, 2.39, 7.432], [8.429, 2.843, 11.775], [0.274, 6.605, 10.048], [8.187, 6.277, 13.477], [8.216, 9.472, 18.117], [8.169, 0.454, 19.493], [4.701, 0.428, 21.568], [8.193, 1.69, 23.147], [1.894, 2.319, 19.102], [1.007, 0.607, 19.454], [0.9, 0.221, 15.778], [6.439, 2.841, 23.576], [1.228, 4.605, 17.798], [9.898, 8.342, 18.294], [9.939, 4.275, 22.045], [1.06, 7.282, 17.843], [4.7, 5.678, 21.563], [9.946, 0.399, 23.521], [1.19, 0.433, 21.564], [4.695, 6.937, 23.144], [0.506, 1.984, 16.551], [9.945, 9.716, 19.978], [9.949, 8.09, 23.574], [8.196, 8.406, 21.761], [4.698, 8.404, 21.756], [7.389, 9.012, 15.657], [5.811, 0.09, 17.271], [4.694, 1.69, 23.147], [6.321, 4.673, 19.963], [4.887, 6.292, 19.575], [6.621, 1.716, 19.27], [6.085, 3.392, 18.245], [9.574, 4.742, 16.289], [1.191, 1.69, 23.146], [9.726, 1.66, 19.007], [1.19, 3.157, 21.754], [1.192, 6.941, 23.141], [2.918, 10.085, 19.613], [8.719, 6.742, 17.363], [10.158, 3.395, 17.729], [6.45, 0.399, 23.519], [4.693, 3.152, 21.752], [2.942, 5.648, 23.506], [9.946, 9.527, 22.048], [8.189, 5.683, 21.564], [2.942, 4.271, 22.042], [8.19, 3.156, 21.756], [1.185, 5.681, 21.561], [5.819, 6.847, 16.36], [3.472, 6.787, 16.753], [2.979, 6.959, 19.543], [1.222, 5.82, 19.352], [0.858, 9.856, 17.876], [2.943, 8.088, 23.572], [4.711, 8.683, 18.356], [4.902, 0.255, 19.224], [10.018, 4.458, 19.805], [6.444, 5.648, 23.52], [6.703, 7.086, 19.116], [6.443, 8.089, 23.578], [6.542, 8.436, 17.356], [6.449, 9.523, 22.05], [8.201, 0.432, 21.566], [2.744, 8.44, 17.789], [8.241, 5.655, 19.373], [6.442, 4.274, 22.047], [4.232, 2.414, 18.939], [9.941, 2.842, 23.574], [2.943, 0.398, 23.515], [8.195, 6.938, 23.148], [2.942, 2.839, 23.572], [4.905, 5.192, 17.808], [9.871, 6.976, 19.72], [1.195, 8.407, 21.75], [9.94, 5.649, 23.516], [2.946, 9.523, 22.047], [8.247, 10.046, 15.732], [0.727, 9.206, 12.441], [3.038, 3.029, 19.275], [1.764, 10.018, 12.857], [6.038, 2.356, 16.576], [8.024, 4.01, 18.168], [8.728, 6.513, 14.971], [2.376, 7.858, 14.616], [2.544, 9.475, 16.096], [9.613, 9.893, 15.643], [4.713, 6.264, 16.846], [7.722, 0.832, 15.97], [1.598, 0.336, 13.917], [6.442, 9.778, 20.003], [9.003, 5.954, 16.189], [2.981, 4.292, 19.876], [1.544, 5.153, 15.614], [6.497, 1.08, 16.546]]}, "structure_after_r2SCAN": {"cell_angstrom": [10.5, 10.5, 29.0], "elements": "O O Si O O O O Si Si O O Si O O O Si O O Si Si Si O O Si O O O Si O O Si Si O O O O O Si Si O O O Si Si O O Si O O Si O O O O O O O O O Si O Si Si O O O O Si Si O O Si O Hf O Hf O Hf Hf O O Hf Hf O O O O Hf O O O O O O O Hf O Hf O Hf O Hf O O Hf O O Hf O O O Hf O Hf O O O O O Hf O O O Hf O O O O Hf Hf O Hf Hf Hf O O O Hf O O O O O Hf B O B B O O O Ag O O B O O O B O Ag B", "tags": "011101000101001110010010000011001100010010101110111010100001101011110111112211121121222211222112111112122111222222221111121112121221121222211222111111111111111111", "positions_angstrom": [[2.293, 9.936, 7.398], [7.68, 0.654, 10.31], [5.702, 7.541, 12.38], [2.977, 5.373, 11.083], [10.026, 10.475, 7.603], [9.448, 6.354, 12.358], [7.614, 9.796, 6.294], [3.198, 8.731, 6.804], [0.568, 2.601, 8.871], [4.13, 1.215, 12.833], [9.346, 1.275, 5.506], [4.39, 10.3, 12.06], [1.461, 1.271, 8.879], [9.196, 4.045, 5.638], [5.944, 2.804, 12.312], [6.687, 6.117, 9.942], [7.111, 7.301, 13.134], [6.15, 9.936, 8.45], [1.002, 10.329, 8.298], [7.133, 3.797, 11.944], [3.392, 6.002, 7.68], [3.493, 7.612, 7.957], [7.517, 4.745, 13.188], [0.441, 7.893, 6.004], [5.853, 1.203, 6.488], [0.282, 7.858, 7.645], [1.754, 5.787, 7.746], [6.083, 5.442, 6.946], [8.25, 6.42, 9.991], [5.059, 0.192, 10.652], [0.398, 6.431, 8.456], [9.341, 2.633, 6.427], [6.57, 4.662, 10.674], [3.768, 2.926, 10.721], [2.081, 8.043, 5.732], [0.166, 2.857, 7.329], [4.703, 9.292, 6.322], [3.028, 4.178, 9.974], [6.062, 10.117, 6.834], [10.09, 9.16, 5.422], [3.723, 3.918, 13.137], [6.029, 2.026, 8.949], [3.322, 5.454, 12.68], [9.2, 10.286, 6.198], [0.816, 9.509, 9.692], [1.518, 3.741, 9.54], [10.429, 9.601, 11.039], [9.614, 5.577, 7.86], [9.958, 0.605, 11.422], [4.348, 2.715, 12.24], [9.673, 2.448, 9.635], [6.267, 6.156, 8.388], [4.586, 6.484, 12.908], [4.55, 5.86, 6.479], [2.909, 9.67, 11.958], [10.116, 6.56, 5.492], [7.469, 5.895, 6.172], [5.995, 3.833, 6.949], [8.076, 2.392, 7.407], [6.225, 0.56, 9.619], [5.287, 9.092, 12.69], [9.087, 5.544, 6.283], [8.892, 1.629, 10.77], [3.85, 4.76, 8.65], [9.202, 8.574, 10.898], [2.129, 5.971, 13.603], [5.87, 7.247, 10.78], [9.448, 6.978, 10.873], [6.465, 2.39, 7.432], [8.394, 2.819, 11.728], [0.308, 6.581, 10.047], [8.236, 6.174, 13.429], [8.509, 9.215, 18.055], [8.522, 0.241, 19.366], [5.046, 0.216, 21.427], [8.538, 1.478, 23.006], [2.32, 2.136, 19.073], [1.371, 0.445, 19.351], [1.276, 0.015, 15.763], [6.784, 2.629, 23.435], [1.592, 4.4, 17.746], [10.248, 8.2, 18.083], [10.284, 4.064, 21.904], [1.405, 7.102, 17.702], [5.046, 5.466, 21.422], [10.291, 0.188, 23.38], [1.535, 0.221, 21.423], [5.04, 6.726, 23.003], [0.87, 1.776, 16.526], [10.307, 9.519, 19.831], [10.294, 7.879, 23.433], [8.542, 8.194, 21.62], [5.043, 8.193, 21.615], [7.8, 8.747, 15.554], [6.283, -0.102, 17.102], [5.039, 1.478, 23.006], [6.652, 4.379, 19.81], [5.1, 5.865, 19.391], [6.999, 1.506, 19.098], [6.49, 3.151, 18.015], [9.95, 4.613, 16.219], [1.536, 1.479, 23.005], [10.084, 1.477, 18.917], [1.535, 2.945, 21.613], [1.537, 6.729, 23.0], [3.27, 9.882, 19.522], [8.968, 6.564, 17.259], [10.501, 3.224, 17.636], [6.795, 0.188, 23.378], [5.038, 2.94, 21.611], [3.288, 5.436, 23.365], [10.291, 9.316, 21.907], [8.534, 5.472, 21.423], [3.287, 4.059, 21.901], [8.536, 2.944, 21.615], [1.53, 5.469, 21.42], [6.146, 6.644, 16.182], [3.853, 6.595, 16.785], [3.297, 6.776, 19.467], [1.497, 5.688, 19.226], [1.28, 9.663, 17.81], [3.288, 7.876, 23.431], [5.044, 8.642, 18.15], [5.276, 0.055, 19.052], [10.34, 4.285, 19.684], [6.789, 5.436, 23.379], [6.873, 6.798, 18.973], [6.788, 7.878, 23.437], [6.862, 8.212, 17.215], [6.794, 9.311, 21.909], [8.546, 0.221, 21.424], [3.095, 8.292, 17.734], [8.529, 5.494, 19.226], [6.787, 4.063, 21.906], [4.627, 2.207, 18.688], [10.286, 2.63, 23.433], [3.288, 0.187, 23.374], [8.54, 6.726, 23.007], [3.287, 2.628, 23.431], [5.285, 4.865, 17.542], [10.167, 6.808, 19.533], [1.54, 8.196, 21.609], [10.285, 5.437, 23.375], [3.291, 9.312, 21.906], [8.702, 9.721, 15.709], [0.723, 9.072, 12.34], [3.476, 2.836, 19.112], [1.805, 9.802, 12.753], [6.583, 2.127, 16.354], [8.394, 3.837, 18.032], [8.848, 6.25, 14.902], [2.684, 7.775, 14.592], [2.979, 9.374, 16.038], [10.065, 9.441, 15.85], [5.077, 6.026, 16.701], [8.261, 0.54, 15.854], [1.688, 0.086, 13.854], [6.786, 9.584, 19.876], [9.253, 5.76, 16.098], [3.492, 4.116, 19.701], [1.857, 5.068, 15.57], [7.014, 0.841, 16.376]]}, "run_times": ["melt and quench of 2 cells with the learned potential PET-MAD, 64 runs (162 atoms): 2,825 to 5,617 s each on 4 vCPUs (AMD EPYC, Intel Xeon).", "r²SCAN relaxation, 127 runs (162 atoms): 125 to 1,172 s each on 16 vCPUs (AMD EPYC, Intel Xeon).", "HSE06 single point, 4 runs (162 atoms): 470 to 717 s each on 16 vCPUs (AMD EPYC, Intel Xeon)."]}